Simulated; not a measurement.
{"formula": "SrCaSe2", "space_group": "P4/nmm", "property": "point defect", "of": {"defect": "Tm on Ca's site"}, "method": {"name": "HSE06 supercell at one k-point, with the atoms held where r²SCAN+rVV10 left them after a search in PBEsol, and corrected for its size, with the 4f electrons of Tm held in the core, as many as Tm³⁺ has", "program": "VASP 6.6.1, with our DFT code for the band gap and the permittivities, and pydefect 0.10.1 for the correction", "known_error": "This sort of defect wasn't checked systematically, but donors' levels deeper than 0.1 eV were 0.3 eV from measured ones on average, and anion vacancies' 0.5 eV; any level at which the 4f shell of Tm gains or loses an electron is missing, and so is any charge that needs one."}, "notes": ["Charges from +1 to −1 were calculated, in a supercell of 48 atoms whose images lie 9.6 Å apart. There, at one mean-value k-point, away from Γ, VASP relaxed ten defect structures with PBEsol, and then, with r²SCAN+rVV10, the best at each charge that the defect held. A relaxation stops, often at its first step in the second functional, once it is predicted to gain under 4 meV more in the first or 8 meV in the second, and that gain is counted. One that runs out of steps may have up to 50 meV left. The size correction (after Kumagai and Oba) uses a static permittivity of 10.7 to 11.3 by axis.", "Only the nearest neighbours are listed, so longer bonds may be left out.", "The remaining notes are on the crystal's structure and ground state.", "The gap in r²SCAN+rVV10 is typically 20 to 30% too narrow, by our tests."], "caution": "Some of these results are doubtful; see the notes after them.", "values": {"host_band_gap_eV": 2.99, "stable_charges": [1, 0], "further_charges_may_be_stable": true, "transition_levels": [{"charges": "+1/0", "above_valence_band_eV": 2.95, "below_conduction_band_eV": 0.04, "kind": "shallow donor"}]}, "structure": {"origin_choice": 2, "cell": {"a": 4.31, "c": 12.135}, "sites": [["Sr", "2c", 0.25, 0.25, 0.1284], ["Ca", "2c", 0.25, 0.25, 0.6216], ["Se", "2c", 0.25, 0.25, 0.3809], ["Se", "2c", 0.25, 0.25, 0.8688]], "relaxed_in": "r²SCAN+rVV10", "starting_structure": "a calculated one from the Open Quantum Materials Database"}, "ground_state": {"method": "r²SCAN+rVV10", "program": "our DFT code", "energy_above_hull_meV_per_atom": 20, "magnetic_order": "none"}, "notes_on_the_results": {"notes": ["VASP then ran HSE06 on two of the defect's structures and on the perfect cell, with the atoms held. Those are the states that were stable in r²SCAN or might become so, and the hybrid hasn't tested any other charge. The valence-band top is the perfect cell's highest level, moved by r²SCAN's step from its k-point to the true top, and the gap of 3.0 eV is HSE06's by our DFT code.", "As the Fermi level rises through the gap, the defect's charge goes from +1 to 0. (+1/0) is shallow: no deeper state of its electron was found, and a hydrogen-like model with a calculated band mass of 0.39 free-electron masses binds it by roughly 0.043 eV. No negative state was found to be stable in the gap.", "Counting from the valence-band top, the study from r²SCAN+rVV10's energies, in the same gap, has (+1/0) shallow, about 0.043 eV from the conduction-band bottom by a hydrogen-like model.", "At a charge of +1, it has 6 Se at 2.82 to 2.92 Å, where Ca had 6 Se at 2.92 to 3.05 Å.", "The 4f electrons of Tm are held in the core, so any band edge, level or trapping that they would bring is left out. At a charge of −1 the extra electrons spread widely from each of the search's usual starting structures that settled in PBEsol, whose conduction band lies too low. So four distorted starting structures were relaxed again at a k-point where that band lies 0.38 eV higher. None gave a settled structure with those electrons localised in the gap. A DX centre isn't ruled out.", "A shallow level's depth isn't the hybrid's own, since the model takes its mass and permittivity from the study in r²SCAN. HSE06 often makes so wide a gap too narrow, by a few tenths of an eV or, in the widest, by over 2 eV, so levels may lie further from one edge or both than is given, and one just inside the true gap may be missed.", "The remaining notes are on the crystal's structure and ground state.", "Another structure of this formula, one from Alexandria in space group R-3m, lies 10 meV per atom below the crystal."]}, "run_times": {"this_property": ["Our DFT code, r²SCAN single point, 2 runs (8 atoms): 6 s (50 k-points) and 8 s (243 k-points) on 4 vCPUs (AMD EPYC).", "Our DFT code, r²SCAN single point with band energies, 4 runs (8 atoms): from 6 s (50 k-points, bands at 5 k-points) to 13 s (50 k-points, bands at 40 k-points) on 4 vCPUs (AMD EPYC), summing to 35 s.", "Our DFT code, HSE06 single point with band energies (8 atoms, 50 k-points, bands at 2 k-points): 43 s on 16 vCPUs (AMD EPYC).", "Our DFT code, r²SCAN DFPT Γ-point phonons, permittivity and Born charges with their ground state (8 atoms, 100 k-points, further k-points of its own for the field's response): 31 s on 16 vCPUs (AMD EPYC).", "pydefect, finite-size charge corrections, 11 runs: 2 to 3 s each on 4 vCPUs, summing to 26 s.", "Its runs, timed or not, include those on the perfect crystal, and the semilocal search for the defect's structures."]}}